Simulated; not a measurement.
{"formula": "RbNaLa2Br8", "space_group": "P2/m", "property": "orbital make-up of the electronic states", "method": {"name": "r²SCAN+rVV10, with Löwdin's projections of the states", "program": "our DFT code", "known_error": "In our tests on 61 crystals, our DFT code and VASP agreed within 0.05 eV on a centre and 1 point on a share nine times in ten, but another choice of orbitals often changes a share by 10 to 60% of itself, and typically moves a centre by 0.1 eV, or by 0.3 for an early metal's d and 0.7 for a metal's p."}, "notes": ["Our DFT code projects the states on free atoms' orbitals, made orthogonal by Löwdin's method, and our own script averages over energy, so counts and shares are approximate.", "A shell's centre is the mean energy of the middle 80% of its filled states, over all its element's atoms, and its marks are the means around their 10% and 90% points. Its count includes its share of the bonds, so a formally empty shell has one too.", "Energies are from the valence-band top, and states are counted down to −12 eV, or −17 for Rb 4p, La 5d and Br 4p. A shell may have gaps between its marks, so its centre is a mean and needn't be a level. Weight in a distant band can pull a mark far out, and the centre too.", "The shares of the highest filled and the lowest empty state are means over any states that are degenerate with them. Those within 0.3 eV can differ, since a flatter band nearby can outweigh that state.", "The rest of the states lies in shells that aren't named, such as most elements' outer s, or in no orbital, as between the atoms. Most metals' empty p shells aren't projected on, so their neighbours' counts and shares take in part of that weight.", "The d shell of La is wide enough to take in part of the neighbours' states, so its weight in the filled states can be too high.", "The f shell of La is empty in the free atom, so its count is mixed in from other states, and its weight in the filled states depends much on the projection.", "r²SCAN puts the empty f levels of La too low, so their share of the lowest empty states can be too high.", "These states are calculated without spin–orbit coupling, which would split Br 4p and Rb 4p.", "The remaining notes are on the crystal's structure and ground state.", "The gap of a halide in r²SCAN+rVV10 is typically 25 to 35% too narrow, by our tests."], "values": {"filled_shells": {"Rb 4p": {"electrons_per_atom": 6.0, "centre_eV": -8.67, "lower_mark_eV": -8.7, "upper_mark_eV": -8.6}, "La 5d": {"electrons_per_atom": 1.6, "centre_eV": null, "lower_mark_eV": null, "upper_mark_eV": -0.8}, "La 4f": {"electrons_per_atom": 0.2, "centre_eV": -0.74, "lower_mark_eV": -1.5, "upper_mark_eV": -0.2}, "Br 4p": {"electrons_per_atom": 5.5, "centre_eV": -1.05, "lower_mark_eV": -2.0, "upper_mark_eV": -0.2}}, "shares_within_0.3_eV_of_the_valence_band_top_percent": {"Br 4p": 97, "La 5d": 1, "La 4f": 1, "the rest": 1}, "shares_within_0.3_eV_of_the_conduction_band_bottom_percent": {"La 4f": 92, "La 5d": 5, "Br 4p": 1, "the rest": 1}, "shares_of_the_highest_filled_state_percent": {"Br 4p": 98, "La 4f": 1, "the rest": 1}, "shares_of_the_lowest_empty_state_percent": {"La 4f": 72, "La 5d": 24, "Br 4p": 2, "the rest": 2}}, "structure": {"cell": {"a": 6.959, "b": 9.167, "c": 7.025, "beta": 93.25}, "sites": [["Rb", "1a", 0, 0, 0], ["Na", "1b", 0, 0.5, 0], ["La", "2l", 0.5, 0.2568, 0.5], ["Br", "2m", 0.2653, 0, 0.6169], ["Br", "2n", 0.2605, 0.5, 0.6445], ["Br", "4o", 0.265, 0.2779, 0.1513]], "relaxed_in": "r²SCAN+rVV10", "starting_structure": "a calculated one from the Alexandria database"}, "ground_state": {"method": "r²SCAN+rVV10", "program": "our DFT code", "energy_above_hull_meV_per_atom": 111, "magnetic_order": "none"}, "notes_on_the_results": {"notes": ["Part of La 5d lies far down, among the s bands, which pull its lower mark down to −12.6 eV, and can pull its centre too, which comes out at −2.68 eV, so neither is given as a value.", "The highest energy at which Rb 4p holds most of the states is −8.63 eV, and the next band begins 6.15 eV above that."]}, "run_times": {"this_property": ["Our DFT code, r²SCAN+rVV10 single point with density of states (12 atoms, 48 k-points, 384-point k-mesh for the density of states): 52 s on 16 vCPUs (Intel Xeon)."]}}